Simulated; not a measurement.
{"formula": "CsTl2WCl8", "space_group": "P2/m", "property": "magnetic ground state among collinear orders", "method": {"name": "r²SCAN+U+rVV10 (U = 3 eV on W)", "program": "dft", "known_error": "On oxides and halides with a U in our tests, it told rightly whether a magnet has a net moment or is an antiferromagnet in 158 of 184, missed measured ordered moments by 0.3 μB on average, and gave an order to 10 of 11 that really have none. Its competing phases and elements may have used any of our builds. Put on one zero, their energies agreed within 0.13 meV per atom in nine of ten, but about one magnetic run in fifty ended in another state."}, "notes": ["The moments are spins alone, and a site's is that within a sphere whose radius is about 0.4 of its atom's shortest bond. That holds only a third to three quarters of a 4d or 5d ion's spin.", "A label such as Cl2 counts that element's sites, in the structure's order.", "The values with spin–orbit coupling rest on a further run, with no atom moved and the spins started along c. All the others leave it out.", "The magnetic orders were compared without spin–orbit coupling, which is strong on W, and can change which is lowest.", "A U can give moments to a compound with one d electron that really has none, as it does the metal SrVO₃, and VO₂, whose ions really pair."], "caution": "Some of these results are doubtful; see the notes after them.", "structure": {"cell": {"a": 5.821, "b": 9.707, "c": 7.019, "beta": 111.43}, "sites": [["Cs", "1a", 0, 0, 0], ["Tl", "2l", 0.5, 0.229, 0.5], ["W", "1b", 0, 0.5, 0], ["Cl", "2m", 0.3653, 0, 0.7001], ["Cl", "2n", 0.4129, 0.5, 0.1988], ["Cl", "4o", 0.0619, 0.3258, 0.7861]], "relaxed_in": "r²SCAN+U+rVV10 (U = 3 eV on W)", "starting_structure": "a calculated one from the Alexandria database"}, "values": {"magnetic_order": "antiferromagnetic", "kind_of_order_is_decided_in_this_method": true, "net_moment_μB_per_formula_unit": 0.0, "site_moments_μB": {"W": [0.7, -0.7], "Cl2": [0.03, -0.03]}, "with_spin_orbit": {"sizes_of_spin_moments_μB": {"W": 0.67}}, "without_it_on_the_same_k_points": {"sizes_of_spin_moments_μB": {"W": 0.7}}, "list_of_orders": [{"order": "the ground state's order (spins opposed in none of the W–W pairs at 5.82 Å, all at 7.02 Å and none at 9.71 Å)", "energy_meV_per_magnetic_atom": -2.1}, {"order": "spins opposed in none of the W–W pairs at 5.82 Å, all at 7.02 Å and all at 9.71 Å", "energy_meV_per_magnetic_atom": -2.1}, {"order": "spins opposed in all of the W–W pairs at 5.82 Å, none at 7.02 Å and all at 9.71 Å", "energy_meV_per_magnetic_atom": -1.0}, {"order": "spins opposed in all of the W–W pairs at 5.82 Å, none at 7.02 Å and none at 9.71 Å", "energy_meV_per_magnetic_atom": -0.9}, {"order": "parallel spins", "energy_meV_per_magnetic_atom": 0}]}, "ground_state": {"method": "r²SCAN+U+rVV10", "program": "dft", "energy_above_hull_meV_per_atom": 108}, "notes_on_the_results": {"notes": ["By their coarse meshes of k-points, the list's energies can be several meV off.", "Spins are parallel out to 5.82 Å, and opposed in all of the W–W pairs at 7.02 Å and in all at 7.30 Å. The spins form alternating (001) layers, 6.5 Å apart.", "This is the lowest state found from 13 collinear starts. The list's distances and energies, per W, are from rougher runs with fewer k-points, on the structure relaxed from parallel spins. With the full k-points, and relaxed only where that promised a gain, this state lies 1.9 meV per W below parallel spins. Relaxing this order promised next to no gain, so its structure is the one to which the parallel start relaxed. The list leaves out further states, from −0.8 up.", "The electrons with a U may settle in several states, and this is the lowest that a search found in this cell.", "The gap in r²SCAN+U+rVV10 may be too narrow, but a U on Mo or W can also open a gap in a crystal that is really a metal."]}}